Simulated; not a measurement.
{"formula": "Sr2AlO3F", "space_group": "P4/nmm", "property": "infrared spectrum", "method": {"name": "r²SCAN, from the harmonic vibrations at Γ and the Born charges", "program": "dft", "known_error": "In our tests of r²SCAN on 200 measured infrared and Raman lines of 41 crystals, half of the frequencies were within 1.6% and nine in ten within 7%, soft ones worst, but no intensity was compared with a measurement."}, "notes": ["By symmetry, the optical modes are 6A1g + B1g + 7Eg, seen in Raman spectra alone; 5A2u + 6Eu, seen in infrared spectra alone; and B2u, seen in neither.", "Only a few kinds of bond are examined in naming a mode's motion, so it may also stretch others.", "The lines are at their harmonic, transverse frequencies. Stability away from Γ wasn't calculated. Intensities are areas, averaged over directions and for a mole of the formula as it's written. A relative one has the largest as 100, and is null where symmetry forbids the line. Brackets give the direction of the field that is absorbed. Only the main shares of the kinetic energy are given.", "The remaining notes are on the crystal's structure and ground state.", "The gap in r²SCAN is typically 20 to 30% too narrow, by our tests."], "structure": {"origin_choice": 2, "cell": {"a": 3.725, "c": 13.21}, "sites": [["Sr", "2c", 0.25, 0.25, 0.1018], ["Sr", "2c", 0.25, 0.25, 0.3765], ["Al", "2c", 0.25, 0.25, 0.7743], ["O", "2c", 0.25, 0.25, 0.9117], ["O", "4f", 0.75, 0.25, 0.2513], ["F", "2c", 0.25, 0.25, 0.5686]], "relaxed_in": "r²SCAN", "starting_structure": "a calculated one, made by putting other elements into a structure from the Materials Project or the Crystallography Open Database and relaxing it with the learned potential PET-OMat"}, "values": {"infrared_active_lines": 11, "strongest_line_cm-1": 428, "its_intensity_km_per_mol": 1584, "total_intensity_km_per_mol": 3949, "highest_polar_longitudinal_frequency_cm-1": 743, "lines": [{"frequency_cm-1": 66, "symmetry": "Eg", "relative_intensity": null, "raman_active": true, "kinetic_energy": "Sr 70%, O 17%"}, {"frequency_cm-1": 114, "symmetry": "Eu (⊥ c)", "relative_intensity": 2, "raman_active": false, "kinetic_energy": "Sr 89%"}, {"frequency_cm-1": 131, "symmetry": "Eg", "relative_intensity": null, "raman_active": true, "kinetic_energy": "Sr 98%"}, {"frequency_cm-1": 140, "symmetry": "A1g", "relative_intensity": null, "raman_active": true, "kinetic_energy": "Sr 68%, O 20%"}, {"frequency_cm-1": 148, "symmetry": "A2u (∥ c)", "relative_intensity": 6, "raman_active": false, "kinetic_energy": "Sr 68%, F 30%"}, {"frequency_cm-1": 149, "symmetry": "Eu (⊥ c)", "relative_intensity": 14, "raman_active": false, "kinetic_energy": "F 83%, Sr 17%"}, {"frequency_cm-1": 181, "symmetry": "Eg", "relative_intensity": null, "raman_active": true, "kinetic_energy": "F 92%"}, {"frequency_cm-1": 212, "symmetry": "A1g", "relative_intensity": null, "raman_active": true, "kinetic_energy": "Sr 94%"}, {"frequency_cm-1": 228, "symmetry": "Eu (⊥ c)", "relative_intensity": 37, "raman_active": false, "kinetic_energy": "O 52%, Sr 27%, Al 20%"}, {"frequency_cm-1": 232, "symmetry": "Eg", "relative_intensity": null, "raman_active": true, "kinetic_energy": "O 50%, Sr 23%, Al 22%"}, {"frequency_cm-1": 242, "symmetry": "A2u (∥ c)", "relative_intensity": 25, "raman_active": false, "kinetic_energy": "Sr 41%, O 34%, Al 17%"}, {"frequency_cm-1": 250, "symmetry": "A1g", "relative_intensity": null, "raman_active": true, "kinetic_energy": "F 63%, Al 19%"}, {"frequency_cm-1": 294, "symmetry": "A1g", "relative_intensity": null, "raman_active": true, "kinetic_energy": "F 34%, Sr 28%, Al 24%"}, {"frequency_cm-1": 301, "symmetry": "A2u (∥ c)", "relative_intensity": 5, "raman_active": false, "kinetic_energy": "F 51%, Sr 24%, Al 20%"}, {"frequency_cm-1": 304, "symmetry": "B1g", "relative_intensity": null, "raman_active": true, "kinetic_energy": "O 100%"}, {"frequency_cm-1": 305, "symmetry": "B2u", "relative_intensity": null, "raman_active": false, "kinetic_energy": "O 100%"}, {"frequency_cm-1": 314, "symmetry": "Eu (⊥ c)", "relative_intensity": 4, "raman_active": false, "kinetic_energy": "O 88%"}, {"frequency_cm-1": 326, "symmetry": "Eg", "relative_intensity": null, "raman_active": true, "kinetic_energy": "O 91%"}, {"frequency_cm-1": 428, "symmetry": "Eu (⊥ c)", "relative_intensity": 100, "raman_active": false, "kinetic_energy": "Al 52%, O 48%", "motion": "stretches Al–O"}, {"frequency_cm-1": 428, "symmetry": "Eg", "relative_intensity": null, "raman_active": true, "kinetic_energy": "Al 52%, O 48%", "motion": "stretches Al–O"}, {"frequency_cm-1": 550, "symmetry": "A2u (∥ c)", "relative_intensity": 12, "raman_active": false, "kinetic_energy": "O 70%, Al 26%"}, {"frequency_cm-1": 563, "symmetry": "A1g", "relative_intensity": null, "raman_active": true, "kinetic_energy": "O 94%"}, {"frequency_cm-1": 627, "symmetry": "Eu (⊥ c)", "relative_intensity": 22, "raman_active": false, "kinetic_energy": "O 92%", "motion": "stretches Al–O"}, {"frequency_cm-1": 627, "symmetry": "Eg", "relative_intensity": null, "raman_active": true, "kinetic_energy": "O 92%", "motion": "stretches Al–O"}, {"frequency_cm-1": 671, "symmetry": "A2u (∥ c)", "relative_intensity": 23, "raman_active": false, "kinetic_energy": "O 70%, Al 26%", "motion": "stretches Al–O"}, {"frequency_cm-1": 715, "symmetry": "A1g", "relative_intensity": null, "raman_active": true, "kinetic_energy": "O 59%, Al 40%", "motion": "stretches Al–O"}]}, "ground_state": {"method": "r²SCAN", "program": "dft", "energy_above_hull_meV_per_atom": 17, "magnetic_order": "none"}, "notes_on_the_results": {"notes": ["The Born charges, as means over directions and each element's atoms, are 2.42 for Sr, 2.77 for Al, −2.08 for O and −1.37 for F. A line's dipole needn't follow from the mean Born charges, since their principal values run from −2.46 to −1.70 for O."]}, "run_times": {"this_property": ["r²SCAN DFPT Γ-point phonons, permittivity and Born charges with their ground state (14 atoms, 50 k-points, further k-points of its own for the field's response): 26 s on 16 vCPUs (Intel Xeon)."]}}